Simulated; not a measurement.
{"formula": "Mg2In3CrS8", "space_group": "R-3m", "property": "magnetocrystalline anisotropy and orbital moments", "method": {"name": "r²SCAN with spin–orbit coupling, in the projected form, by second variation", "program": "dft", "known_error": "On insulators with first-row d³ or high-spin d⁵ ions in our tests, it missed the measured anisotropy by up to 0.35 meV per magnetic atom. On eight of those in the DFT code, second variation missed by up to 0.13 meV, which was half of that crystal's measured value, and gave the wrong sign for one with a tiny anisotropy. r²SCAN has no unique form for spins that can tilt. On 60 random magnets with small cells, in the DFT code but with older PAW data and coarser k-meshes, the spin–orbit part in its multicollinear form, which we trust less, differed from the projected form's by a median of 21%, and had the other sign for 6. In the projected form, second variation came within 10% of self-consistent runs for 56 of the 58 of those that had both."}, "notes": ["In the calculated order, spins are opposed in all of the Cr–Cr pairs at 7.51 Å and in none at 7.55 Å. The real crystal's pattern can be another.", "The anisotropy is for 0 K, and includes the dipolar energy. We haven't tested the orbital moments against measurements.", "An element's sites are numbered as they come in the structure.", "The remaining notes are on the crystal's structure and ground state.", "r²SCAN can choose the wrong magnetic order, or give one to a crystal that really has none."], "caution": "Some of these results are doubtful; see the notes after them.", "values": {"anisotropy_constant_MJ_per_m3": 0.014, "anisotropy_energy_meV_per_magnetic_atom": 0.026, "easy_axis": "c", "direction_is_clear_of_the_known_error": false, "orbital_moments_μB": {"spins along c": {"Cr": -0.02}, "spins along a": {"Cr": -0.018}}}, "structure": {"cell": {"a": 7.549, "c": 18.365}, "sites": [["Mg", "6c", 0, 0, 0.3749], ["In", "9d", 0.5, 0, 0.5], ["Cr", "3a", 0, 0, 0], ["S", "6c", 0, 0, 0.2427], ["S", "18h", 0.1518, 0.8482, 0.08]], "relaxed_in": "r²SCAN", "starting_structure": "a calculated one from the Materials Project"}, "ground_state": {"method": "r²SCAN", "program": "dft", "energy_above_hull_meV_per_atom": 18, "magnetic_order": "antiferromagnetic"}, "notes_on_the_results": {"notes": ["Spin–orbit coupling is added to the collinear state by second variation. In r²SCAN the spin moments within atomic spheres are Cr ±2.80, S2 ±0.03 μB. Without spin–orbit coupling, and on a rough k-mesh, the gap is about 2.0 eV.", "The easy axis comes out as c. Spins at right angles to it, along a, cost 0.0257 meV per magnetic atom more, so K = 0.0136 MJ/m³. K is less than semilocal functionals usually miss by in an insulator, so which direction is easier isn't settled.", "In meV per magnetic atom, the energy along a less that along c is made of +0.0329 from spin–orbit coupling in second variation and −0.0072 from the dipolar fields between the atoms (without a sample's shape). Half the change in each element's spin–orbit energy is Mg +0.0000, In +0.0043, Cr +0.0300, S −0.0012. That splits what two elements cause together equally between them, and would add up to the first part if second order were exact.", "Orbital moments are means over a site's atoms, projected on orthogonalised (Löwdin) atomic orbitals, in second variation, and positive where parallel to the atom's spin.", "The dipolar part is summed over the spin density of the run without spin–orbit coupling. It leaves out each atom's field on itself, taking an atom to be all the points that lie nearest to it. With touching spheres as the atoms, it would be −0.0074 meV per magnetic atom, in place of −0.0072.", "In its projected form, r²SCAN sees the spin density only along the direction that is being tested, so a tilt of the spins away from that direction has no exchange field.", "The finest k-mesh has 200 points, with a smearing of 0.05 eV. The directions are compared by their free energies at that smearing. The PAW data and the cutoff, of 528 eV, are the defaults of the DFT code.", "The remaining notes are on the crystal's structure and ground state.", "Without a U, the gap in r²SCAN of a compound with moments on an open d shell can be several times too narrow."]}, "run_times": {"this_property": ["r²SCAN single point (28 atoms, 25 k-points, spin-polarised): 10 s on 8 vCPUs (Intel Xeon).", "NumPy and SciPy, dipolar sum over the spin density: 22 s on 8 vCPUs (Intel Xeon).", "r²SCAN single point with force-theorem magnetic anisotropy, continued from the converged state, 2 runs (28 atoms, 25 k-points, spin-polarised): 32 s and 76 s (200-point k-mesh for the non-self-consistent bands) on 8 vCPUs (Intel Xeon).", "Together these used 19 vCPU-minutes."]}}